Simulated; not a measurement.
{"formula": "BaW2TeO9", "space_group": "P2_1", "property": "point defect", "of": {"defect": "Te on Ba's site"}, "method": {"name": "r²SCAN supercell at one k-point, searched from several starting structures in PBEsol, relaxed in VASP, given its energies by single points in our DFT code, corrected for its size, and set against HSE06's band edges", "program": "VASP 6.6.1 for the supercells' structures, with our DFT code for their energies, our DFT code for the band edges and the permittivity, and pydefect 0.10.1 for the correction", "known_error": "This sort of defect wasn't checked systematically, but donors' levels deeper than 0.1 eV were 0.4 eV from measured ones on average, and anion vacancies' 0.6 eV; formation energies were 0.5 eV off for Schottky and Frenkel pairs, nearly all in halides, and a like calculation of neutral oxygen vacancies was 0.8 eV off. All those tests but the oxygen vacancies' had VASP's energies for the supercells, and not our DFT code's. The cells weren't relaxed again in our DFT code, which would usually change the energies only slightly. A capture's relaxation and emission peak are more sensitive to that."}, "notes": ["Charges from +4 to −2 were calculated, in a supercell of 104 atoms whose images lie 11.6 Å apart. There, at one mean-value k-point, away from Γ, VASP relaxed 30 defect structures with PBEsol, and then, with r²SCAN, the best at each charge that the defect held. A relaxation stops, often at its first step in the second functional, once it is predicted to gain under 4 meV more in the first or 8 meV in the second, and that gain is counted. One that runs out of steps may have up to 50 meV left. The size correction (after Kumagai and Oba) uses a static permittivity of 13 to 23 by axis.", "The remaining notes are on the crystal's structure and ground state.", "A real form can lie above another if it is made at high pressure or temperature. DFT can also misrank two forms, as r²SCAN puts rutile above anatase, and hcp Co above bcc.", "In a wide-gap oxide of Ti, V, Nb, Ta, Mo or W, the gap in r²SCAN is typically 0 to 15% below the measured edge of absorption, by our tests."], "caution": "Some of these results are doubtful; see the notes after them.", "values": {"host_band_gap_eV": 4.61, "stable_charges": [4, 2, 0], "further_charges_may_be_stable": true, "transition_levels": [{"charges": "+4/+2", "above_valence_band_eV": 0.78, "below_conduction_band_eV": 3.83}, {"charges": "+2/0", "above_valence_band_eV": 2.92, "below_conduction_band_eV": 1.69}], "formation_energy_with_fermi_level_at_valence_band_top_eV": {"+4": -5.33, "+3": -3.7, "+2": -3.77, "+1": -0.76, "0": 2.08}, "formation_energy_with_fermi_level_in_mid_gap_eV": 0.85, "growth_for_these_energies": {"favours_the_defect": "most", "chemical_potentials_from_elements_at_0_K_eV": {"Te": 0.0, "Ba": -6.41}, "in_equilibrium_with": ["elemental Te", "solid TeO₂ from the Materials Project", "solid WO₃ from the Materials Project", "solid BaWO₄ from the Materials Project"]}, "opposite_growth": {"chemical_potentials_from_elements_at_0_K_eV": {"Te": -0.97, "Ba": -6.9}, "in_equilibrium_with": ["O₂ gas at 1000 K and 1 bar", "solid TeO₂ from the Materials Project", "solid WO₃ from the Materials Project", "solid BaWO₄ from the Materials Project"], "adds_to_formation_energy_eV": 0.49}, "capture_of_a_carrier": {"charge_before": 0, "captures": "hole", "zero_phonon_line_eV": 2.84, "relaxation_energy_eV": 0.69, "mean_phonon_energy_meV": 65, "huang_rhys_factor": null, "classical_barrier_to_nonradiative_capture_eV": 1.66, "emission_peak_if_radiative_eV": 2.15, "emission_width_at_300_K_eV": 0.54}}, "structure": {"cell": {"a": 5.518, "b": 7.471, "c": 8.914, "beta": 90.38}, "sites": [["Ba", "2a", 0.2339, 0, 0.4372], ["W", "2a", 0.2797, 0.5201, 0.2638], ["W", "2a", 0.2777, 0.6985, 0.8243], ["Te", "2a", 0.1231, 0.2588, 0.9134], ["O", "2a", 0.0117, 0.144, 0.7037], ["O", "2a", 0.0399, 0.4813, 0.8289], ["O", "2a", 0.0494, 0.3413, 0.1254], ["O", "2a", 0.2074, 0.6779, 0.0564], ["O", "2a", 0.2123, 0.7195, 0.6314], ["O", "2a", 0.2692, 0.3719, 0.416], ["O", "2a", 0.4668, 0.9047, 0.8562], ["O", "2a", 0.4826, 0.0463, 0.1712], ["O", "2a", 0.478, 0.6844, 0.3334]], "relaxed_in": "r²SCAN", "starting_structure": "a measured one from the Crystallography Open Database"}, "ground_state": {"method": "r²SCAN", "program": "our DFT code", "energy_above_hull_meV_per_atom": 8, "magnetic_order": "none"}, "notes_on_the_results": {"notes": ["Aligned by the mean electrostatic potential, HSE06's valence-band top lies 0.60 eV below r²SCAN's, and its conduction-band bottom 0.42 eV above r²SCAN's, whose gap is 3.59 eV with the supercell's settings. These values leave out spin–orbit coupling, which narrows the ground state's gap by 0.08 eV. Unless it is said below, a deep level stays put while those edges move, so its depth changes by that edge's shift.", "The formation energies and levels are from single points in our DFT code with r²SCAN, at the same k-point, on the structures that VASP relaxed: the perfect cell's and the defect's at charges of +4, +3, +2, +1, 0, −1 and −2. The elements' energies are our DFT code's too, as the chemical potentials are. The structures, the spins, the orbitals that decide which states count and the relaxation that follows a capture are VASP's. So are r²SCAN's own gap and band edges above, and the energy by which the perfect crystal traps a carrier, which therefore compares only roughly with the energies here.", "The level (+4/+2) takes more than one electron at once (negative U), and there the charge +3 lies 0.85 eV higher. The level (+2/0) takes more than one electron at once, but there the charge +1 lies 0.08 eV higher, so near that a negative U isn't shown.", "At a charge of +4, it has 5 O at 1.91 to 2.83 Å, where Ba had 11 O at 2.72 to 3.23 Å (of which 7 O are now 3.53 to 4.72 Å away), and lies 1.3 Å off the site, and one O atom has moved 1.3 Å off its site. At a charge of +2, it has 5 O at 1.90 to 2.84 Å, where Ba had 11 O at 2.72 to 3.23 Å (of which 7 O are now 3.08 to 4.59 Å away), and lies 1.3 Å off the site, and one Te atom has moved 0.9 Å towards the defect's site. At a charge of 0, it has 5 O at 1.95 to 3.14 Å, where Ba had 11 O at 2.72 to 3.23 Å (of which 6 O are now 3.09 to 3.81 Å away), and lies 0.7 Å off the site. At a charge of −1, with one unpaired electron and 69% of the atoms' spin on two W, it has 5 O at 1.99 to 3.13 Å, where Ba had 11 O at 2.72 to 3.23 Å (of which 6 O are now 3.05 to 3.78 Å away), and lies 0.7 Å off the site. At a charge of −2, it has 6 O at 1.97 to 3.34 Å, where Ba had 11 O at 2.72 to 3.23 Å (of which 5 O are now 3.01 to 3.67 Å away), and lies 0.4 Å off the site.", "At a charge of 0 the defect can capture a hole from the valence-band top, which frees 2.84 eV. The atoms then move, and give 0.69 eV to phonons, so the emission peaks at 2.15 eV. Of that relaxation, 0.34 eV is the correction for the cell's size, mostly for the ions' polarisation beyond it. The motion and its forces are only those within the cell. By the forces that set off that motion, the phonons' mean energy is 65 meV, and so the Huang–Rhys factor is 11. That makes the band 0.50 eV wide at half its height in the cold, and 0.54 eV at 300 K. The two states' parabolas cross 1.7 eV up, which is the classical barrier to capture without light. Any error in HSE06's gap passes into these energies. This capture is at the level (+1/0), 2.84 eV above the valence-band top and 1.77 eV below the conduction-band bottom. That isn't among the levels above, since the state at a charge of +1 misses being stable by 0.08 eV where it comes nearest. In that state, with one unpaired electron and 73% of the atoms' spin on one W, it has 5 O at 1.91 to 2.96 Å, where Ba had 11 O at 2.72 to 3.23 Å (of which 7 O are now 3.18 to 4.62 Å away), and lies 1.4 Å off the site, and one Te atom has moved 0.9 Å towards the defect's site. Stiff modes rule the phonons' mean energy, and far softer ones may rule the atoms' motion, so that Huang–Rhys factor can't be trusted. The hole is taken from its band's edge, though by this method it first traps itself in this crystal, by 0.71 eV, which would lower the zero-phonon line by as much. In our tests in GaN, this method's emission peaks were 0.15 to 0.9 eV too low.", "Not every starting structure settled in the search for a distortion that traps an electron at a charge of +4, so a lower state at a charge of +3 may have been missed.", "These further numbers aren't settled. At a charge of +3 the search for a trapped electron found one that is bound by 3.27 eV, but its level reached the gap's other edge, where this method can't follow it. The distortion that traps the electron costs 1.13 eV, so that its light would peak at 0.21 eV.", "At a charge of −1, but for the move of the conduction-band bottom to HSE06's, electrons are bound hardly more deeply than in the perfect crystal, if at all, and may lie on the host. So that charge isn't counted. Whether a charge more negative than 0 is stable isn't known, since that turns on an energy that this method can't give.", "These numbers aren't settled, and are only for information. With the Fermi level at the valence-band top, the formation energy came out at 5.96 eV at a charge of −1 and 10.13 eV at −2. Counted from the valence-band top, the runs put the level (0/−1) at 3.88 eV and the level (−1/−2) at 4.17 eV.", "O₂ is taken as no richer than at 1000 K and 1 bar, and all else is at 0 K. With the Fermi level less than 1.88 eV above the valence-band top its energy is below zero, so it would form until it had pushed the Fermi level back.", "By this method, the last hole at a charge of +4 is bound hardly more deeply, if at all, than one that traps itself in the perfect crystal, which gains 0.71 eV with its self-interaction avoided. So it may belong or pass to the host, and that charge may not be stable. Only the nearest neighbours are listed, so longer bonds may be left out. In such a compound of W, HSE06's gap may be too wide as well as too narrow, and the levels' depths err with it. The edges' error also passes into the formation energies of charged states, and of those with a shallow or localised carrier.", "The remaining notes are on the crystal's structure and ground state.", "The crystal lies 8 meV per atom above another structure of this formula, in space group Pnma."]}, "run_times": {"this_property": ["Our DFT code, HSE06 single point with band energies (26 atoms, 16 k-points, bands at 5 k-points): 3.2 min on 16 vCPUs (AMD EPYC).", "Our DFT code, r²SCAN single point with band energies (26 atoms, 48 k-points, bands at 4 k-points): 15 s on 16 vCPUs (AMD EPYC).", "Our DFT code, r²SCAN DFPT Γ-point phonons, permittivity and Born charges with their ground state (26 atoms, 24 k-points, further k-points of its own for the field's response): 88 s on 16 vCPUs (AMD EPYC).", "pydefect, finite-size charge corrections, 43 runs: 2 to 4 s each on 4 vCPUs (AMD EPYC), summing to 1.9 min.", "Our DFT code, r²SCAN single point, 8 runs (104 atoms, 1 k-point): from 48 s to 3.7 min (spin-polarised, charged cell) on 4 vCPUs (Intel Xeon), summing to 12 min.", "Its runs, timed or not, include those on the perfect crystal, and any on an element, but not those behind its hull of competing phases."]}}